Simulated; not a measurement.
{"formula": "Rb3ReH8", "space_group": "I-42m", "property": "relaxed structure and formation energy", "method": {"name": "r²SCAN", "program": "dft", "known_error": "On compounds other than oxides and halides in our tests, it missed measured formation enthalpies by 0.06 eV per atom and volumes by 1.6% on average. Its competing phases and elements may have used any of our builds. Put on one zero, their energies agreed within 0.13 meV per atom in nine of ten, but about one magnetic run in fifty ended in another state."}, "notes": ["A learned potential took the relaxation's first steps, and DFT finished it. No distortion of lower symmetry was looked for, except any that an order of spins or orbitals brings, so the crystal may be unstable against one.", "The values with spin–orbit coupling rest on a further run, with no atom moved. All the others leave it out.", "The hull is built from a list of measured and predicted phases of these elements, in the same method. Most of those were relaxed by a learned potential and then loosely by DFT, which in a few left the potential's cell as it was.", "In our tests the cohesive energies of 22 transition metals missed by 0.4 eV per atom on average, and a compound carries its elements' errors in proportion.", "The formation energy leaves out zero-point energy, which matters with so much hydrogen.", "A label such as Rb1 counts that element's sites, in the structure's order.", "The formation energy is relative to bcc Rb, hcp Re and H₂ molecules.", "Our list of phases has no other structure of this formula, so none was compared.", "The gap in r²SCAN is typically 20 to 30% too narrow, by our tests."], "structure": {"cell": {"a": 6.55, "c": 8.279}, "sites": [["Rb", "2a", 0, 0, 0], ["Rb", "4d", 0, 0.5, 0.25], ["Re", "2b", 0, 0, 0.5], ["H", "8i", 0.1048, 0.1048, 0.3316], ["H", "8i", 0.1819, 0.1819, 0.5527]], "relaxed_in": "r²SCAN", "before_relaxation": {"source": "a calculated one from the Alexandria database", "space_group": "I-42m", "cell": {"a": 6.536, "c": 8.243}, "sites": [["Rb", "2a", 0, 0, 0], ["Rb", "4d", 0, 0.5, 0.25], ["Re", "2b", 0, 0, 0.5], ["H", "8i", 0.106, 0.106, 0.3298], ["H", "8i", 0.1836, 0.1836, 0.553]]}}, "values": {"formation_energy_eV_per_atom": -0.307, "energy_above_hull_meV_per_atom": 0, "cohesive_energy_eV_per_atom": 2.68, "band_gap_eV": 2.56, "gap_is_direct": true, "least_direct_gap_eV": 2.56, "density_g_per_cm3": 4.21, "volume_Å3_per_atom": 14.8, "magnetic_order": "none", "formation_energy_with_spin_orbit_eV_per_atom": -0.301, "band_gap_with_spin_orbit_eV": 2.56, "least_direct_gap_with_spin_orbit_eV": 2.56, "dimensions_of_bonding": 3, "is_polar": false, "nearest_neighbours_Å": {"Re–H": 1.7, "Rb–H": 2.76}, "neighbours": {"Rb1": "8 H (4 at 2.91 and 4 at 2.98 Å)", "Rb2": "8 H (4 at 2.76 and 4 at 2.90 Å)", "Re": "8 H (4 at 1.70 and 4 at 1.74 Å) [ReH₈ triangular dodecahedron]", "H1": "1 Re at 1.70 Å and 3 Rb (2 at 2.76 and 1 at 2.91 Å)", "H2": "1 Re at 1.74 Å and 3 Rb (2 at 2.90 and 1 at 2.98 Å)"}, "shortest_distances_of_other_pairs_Å": {"Rb–Rb": 3.87, "Rb–Re": 3.87}, "lowest_mixture_of_other_formulas": [{"formula": "Rb2ReH9", "space_group": "P-62m", "share_of_atoms": 0.714, "formation_energy_eV_per_atom": -0.321, "structure_is_by_analogy": true}, {"formula": "RbH", "space_group": "Fm-3m", "share_of_atoms": 0.262, "formation_energy_eV_per_atom": -0.257, "structure_is_from": "the Materials Project"}, {"formula": "Re", "share_of_atoms": 0.024}], "energy_above_that_mixture_meV_per_atom": -11}, "notes_on_the_results": {"notes": ["The relaxed crystal is itself among the listed phases, one from Alexandria.", "No moments survive from a start with parallel spins.", "The band gap is direct, at Γ."]}, "run_times": {"relaxation_and_ground_state": ["The learned potential PET-MAD, first guess at the structure, which DFT may not use (12 atoms): 18 s on 4 vCPUs (AMD EPYC).", "r²SCAN single point, 3 runs (12 atoms): from 6 s (45 k-points) to 9 s (192 k-points) on 4 vCPUs (AMD EPYC), summing to 24 s.", "r²SCAN relaxation (12 atoms, 75 k-points, 5 steps): 9 s on 4 vCPUs (AMD EPYC).", "r²SCAN single point with band energies, 2 runs (12 atoms, 75 k-points): 13 s (bands at 59 k-points) and 14 s (bands at 16 k-points) on 4 vCPUs (Intel Xeon).", "r²SCAN+SOC single point with band energies (12 atoms, 45 k-points, bands at 8 k-points): 20 s on 4 vCPUs (Intel Xeon).", "Together these used 6.5 vCPU-minutes."]}}